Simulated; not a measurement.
{"formula": "Pd2Se3", "space_group": "Cmcm", "property": "spin–orbit splittings at the band edges", "method": {"name": "r²SCAN with spin–orbit coupling", "program": "dft", "known_error": "In our tests on 11 semiconductors with no atom heavier than tellurium, r²SCAN's split-off energies were typically 5% under the measured ones (in Carrier and Wei, arXiv:cond-mat/0403409), while its gaps are usually too narrow, and its spin splittings have had only one test against measurement (Sakano et al., arXiv:1205.3005)."}, "notes": ["The bands, and so the gap, were made self-consistent with spin–orbit coupling, with no atom moved.", "The crystal has an inversion, which with time reversal keeps every level twofold, so no band's spins are split.", "Coordinates of k are in the reciprocal axes of the conventional cell."], "caution": "The crystal's structure or ground state is in some doubt; see the notes after the results.", "values": {"r²SCAN_gap_without_the_coupling_eV": 0.32, "r²SCAN_gap_with_the_coupling_eV": 0.31, "valence_top_at": "zone-boundary point k = (0, 1, 0)", "conduction_bottom_at": "near k = (0.6, 0, 0.44)", "valence_spin_splitting_meV": 0, "valence_spin_splitting_coefficient_α_eV_Å": 0, "conduction_spin_splitting_meV": 0, "conduction_spin_splitting_coefficient_α_eV_Å": 0}, "structure": {"cell": {"a": 6.091, "b": 12.762, "c": 5.851}, "sites": [["Pd", "8d", 0.25, 0.25, 0], ["Se", "4c", 0, 0.1435, 0.25], ["Se", "8g", 0.1949, 0.4011, 0.25]], "relaxed_in": "r²SCAN+rVV10", "starting_structure": "a calculated one from the Open Quantum Materials Database"}, "ground_state": {"method": "r²SCAN+rVV10", "program": "dft", "energy_above_hull_meV_per_atom": 27, "magnetic_order": "none"}, "notes_on_the_results": {"notes": ["Without the coupling, neither edge is a threefold level that lies clear of the other bands, so no split-off energy is given.", "The remaining notes are on the crystal's structure and ground state.", "In r²SCAN+rVV10, a gap as narrow as this crystal's is often half the real one, or less."]}, "run_times": {"this_property": ["r²SCAN single point, 2 runs (10 atoms): 9 s (48 k-points) and 14 s (200 k-points) on 4 vCPUs (AMD EPYC).", "r²SCAN single point with band energies (10 atoms, 90 k-points, bands at 115 k-points): 11 s on 16 vCPUs (AMD EPYC).", "r²SCAN single point with band energies, 2 runs (10 atoms, 90 k-points): 12 s (bands at 28 k-points) and 12 s (bands at 15 k-points) on 4 vCPUs (AMD EPYC).", "r²SCAN+SOC single point with band energies (10 atoms, 96 k-points, with a search for the band edges over many further k-points): 20 s on 16 vCPUs (AMD EPYC).", "Together these used 11 vCPU-minutes."]}}